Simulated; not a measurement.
{"formula": "RbCuTe", "space_group": "P-6m2", "property": "band gap", "method": {"name": "HSE06, without phonons or spin–orbit coupling, but for the values that name the coupling", "program": "dft", "known_error": "In our tests on 80 compounds of Cu or Ag, HSE06 missed the measured gap by 0.35 eV on average, and was usually too narrow."}, "notes": ["The change that spin–orbit coupling makes to the gap is from HSE06 made self-consistent with it."], "caution": "The crystal's structure or ground state is in some doubt; see the notes after the results.", "structure": {"cell": {"a": 4.437, "c": 5.321}, "sites": [["Rb", "1a", 0, 0, 0], ["Cu", "1d", "1/3", "2/3", 0.5], ["Te", "1f", "2/3", "1/3", 0.5]], "relaxed_in": "r²SCAN+rVV10", "starting_structure": "a calculated one from the Alexandria database"}, "values": {"band_gap_eV": 1.54, "gap_type": "indirect", "valence_top_at": "A", "conduction_bottom_at": "Γ", "least_direct_gap_eV": 1.65, "least_direct_gap_at": "Γ", "band_gap_with_spin_orbit_eV": 1.36, "least_direct_gap_with_spin_orbit_eV": 1.49}, "ground_state": {"method": "r²SCAN+rVV10", "program": "dft", "energy_above_hull_meV_per_atom": 14, "band_gap_eV": 0.89, "band_gap_with_spin_orbit_eV": 0.78, "magnetic_order": "none"}, "notes_on_the_results": {"notes": ["The remaining notes are on the crystal's structure and ground state.", "Another structure of this formula, one from OQMD in space group C2/m, lies 11 meV per atom below the crystal."]}, "run_times": {"this_property": ["HSE06 single point with band energies (3 atoms, 180 k-points, bands at 2 k-points): 16 s on 16 vCPUs (Intel Xeon).", "HSE06 single point (3 atoms, 4×4×4 k-mesh): 7 s on 16 vCPUs (Intel Xeon).", "HSE06+SOC single point (3 atoms, 4×4×4 k-mesh): 25 s on 16 vCPUs (Intel Xeon).", "Together these used 13 vCPU-minutes."]}}